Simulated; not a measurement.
{"formula": "Na2LiY3Se6", "space_group": "C2/m", "property": "orbital make-up of the electronic states", "method": {"name": "r²SCAN+rVV10, with Löwdin's projections of the states", "program": "our DFT code", "known_error": "In our tests on 61 crystals, our DFT code and VASP agreed within 0.05 eV on a centre and 1 point on a share nine times in ten, but another choice of orbitals often changes a share by 10 to 60% of itself, and typically moves a centre by 0.1 eV, or by 0.3 for an early metal's d and 0.7 for a metal's p."}, "notes": ["Our DFT code projects the states on free atoms' orbitals, made orthogonal by Löwdin's method, and our own script averages over energy, so counts and shares are approximate.", "A shell's centre is the mean energy of the middle 80% of its filled states, over all its element's atoms, and its marks are the means around their 10% and 90% points. Its count includes its share of the bonds, so a formally empty shell has one too.", "Energies are from the valence-band top, and states are counted down to −17 eV. A shell may have gaps between its marks, so its centre is a mean and needn't be a level. Weight in a distant band can pull a mark far out, and the centre too.", "The shares of the highest filled and the lowest empty state are means over any states that are degenerate with them. Those within 0.3 eV can differ, since a flatter band nearby can outweigh that state.", "The rest of the states lies in shells that aren't named, such as most elements' outer s, or in no orbital, as between the atoms. Most metals' empty p shells aren't projected on, so their neighbours' counts and shares take in part of that weight.", "The d shell of Y is wide enough to take in part of the neighbours' states, so its weight in the filled states can be too high.", "These states are calculated without spin–orbit coupling, which would split Se 4p.", "The remaining notes are on the crystal's structure and ground state.", "The gap in r²SCAN+rVV10 is typically 20 to 30% too narrow, by our tests."], "structure": {"cell": {"a": 7.092, "b": 12.287, "c": 7.132, "beta": 109.36}, "sites": [["Na", "4g", 0, 0.3337, 0], ["Li", "2a", 0, 0, 0], ["Y", "2d", 0, 0.5, 0.5], ["Y", "4h", 0, 0.1672, 0.5], ["Se", "4i", 0.2419, 0, 0.7395], ["Se", "8j", 0.2487, 0.3355, 0.7394]], "relaxed_in": "r²SCAN+rVV10", "starting_structure": "a calculated one from the Alexandria database"}, "values": {"filled_shells": {"Y 4d": {"electrons_per_atom": 1.8, "centre_eV": null, "lower_mark_eV": null, "upper_mark_eV": -1.1}, "Se 4p": {"electrons_per_atom": 4.9, "centre_eV": -1.7, "lower_mark_eV": -2.9, "upper_mark_eV": -0.6}}, "shares_within_0.3_eV_of_the_valence_band_top_percent": {"Se 4p": 96, "Y 4d": 2, "the rest": 2}, "shares_within_0.3_eV_of_the_conduction_band_bottom_percent": {"Y 4d": 82, "Se 4p": 9, "the rest": 9}, "shares_of_the_highest_filled_state_percent": {"Se 4p": 99, "the rest": 1}, "shares_of_the_lowest_empty_state_percent": {"Y 4d": 83, "Se 4p": 7, "the rest": 9}}, "ground_state": {"method": "r²SCAN+rVV10", "program": "our DFT code", "energy_above_hull_meV_per_atom": 7, "magnetic_order": "none"}, "notes_on_the_results": {"notes": ["Part of Y 4d lies far down, among the s bands, which pull its lower mark down to −10.6 eV, and can pull its centre too, which comes out at −2.75 eV, so neither is given as a value."]}, "run_times": {"this_property": ["Our DFT code, r²SCAN+rVV10 single point with density of states (12 atoms, 100 k-points, 900-point k-mesh for the density of states): 61 s on 16 vCPUs (Intel Xeon)."]}}